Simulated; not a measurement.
{"formula": "Zr12PtIn3", "space_group": "P4/mmm", "property": "plasma frequency and Fermi velocity", "method": {"name": "r²SCAN", "program": "The DFT code and BoltzTraP2 26.3.1", "known_error": "In our tests on 28 metals, its plasma frequencies missed the measured ones by 13% in the median and were mostly too high, most of all in the magnets Fe and FeSn, at 1.7 and 2.6 times the measured."}, "notes": ["BoltzTraP2 interpolated the bands from 2673 irreducible k-points. The sums over the Fermi surface are at 300 K, without spin–orbit coupling. The plasma frequency is Drude's, unscreened. All electrons are taken to have one mean free path λ, which isn't calculated. Correlations that make electrons heavier are left out."], "structure": {"cell": {"a": 4.428, "c": 17.751}, "sites": [["Zr", "1a", 0, 0, 0], ["Zr", "1b", 0, 0, 0.5], ["Zr", "2g", 0, 0, 0.2447], ["Zr", "4i", 0, 0.5, 0.1181], ["Zr", "4i", 0, 0.5, 0.3737], ["Pt", "1c", 0.5, 0.5, 0], ["In", "1d", 0.5, 0.5, 0.5], ["In", "2h", 0.5, 0.5, 0.2449]], "relaxed_in": "r²SCAN", "starting_structure": "a calculated one from the Alexandria database"}, "values": {"plasma_frequency_eV": 2.65, "rms_fermi_velocity_1e5_m_per_s": 2.35, "resistivity_times_mean_free_path_1e-16_ohm_m2": 18.3, "lowest_plasma_frequency_eV": 2.22, "highest_plasma_frequency_eV": 2.84, "resistivity_times_mean_free_path_along_best_axis_1e-16_ohm_m2": 15.9, "resistivity_times_mean_free_path_along_worst_axis_1e-16_ohm_m2": 25.9}, "ground_state": {"method": "r²SCAN", "program": "dft", "energy_above_hull_meV_per_atom": 54, "magnetic_order": "none"}, "notes_on_the_results": {"notes": ["The plasma frequency is 2.84 eV in the ab plane and 2.22 along c, with a root mean square of 2.65. On their own k-mesh, these sums have 1.06 states per eV and atom at the Fermi level.", "The resistivity times λ is 15.9 × 10⁻¹⁶ Ω m² in the ab plane and 25.9 along c, with a harmonic mean of 18.3."]}, "run_times": {"this_property": ["r²SCAN single point with band energies, 13 runs (16 atoms, 243 k-points): from 13 s (bands at 84 k-points) to 90 s (bands at 891 k-points) on 16 vCPUs (Intel Xeon), summing to 10 min.", "BoltzTraP2, band interpolation and Boltzmann transport, 6 runs (16 atoms): from 2 s (11 bands, 40 irreducible k-points) to 50 s (12 bands, 2,673 irreducible k-points) on 4 vCPUs (AMD EPYC), summing to 67 s.", "Together these used 2.7 vCPU-hours."]}}